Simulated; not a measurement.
{"formula": "Tl2WCl6", "space_group": "I4/mmm", "property": "infrared spectrum", "method": {"name": "r²SCAN+U+rVV10 (U = 3 eV on W), from the harmonic vibrations at Γ and the Born charges, with those charges from Berry phases, and with the electronic permittivity in HSE06", "program": "dft", "known_error": "In our tests of r²SCAN on 200 measured infrared and Raman lines of 41 crystals, half of the frequencies were within 1.6% and nine in ten within 7%, soft ones worst, but no intensity was compared with a measurement; none of those tests was on a magnet."}, "notes": ["By symmetry, the optical modes are 2A1g + 2B1g + B2g + 3Eg, seen in Raman spectra alone; 3A2u + 4Eu, seen in infrared spectra alone; and A2g + B1u, seen in neither.", "Only a few kinds of bond are examined in naming a mode's motion, so it may also stretch others.", "The magnetic order has less symmetry than the atoms, and the modes are averaged over its domains, so any splitting that it causes is left out.", "The lines are at their harmonic, transverse frequencies, and a negative one is imaginary. Stability away from Γ wasn't calculated. Intensities are areas, averaged over directions and for a mole of the formula as it's written. A relative one has the largest as 100, and is null where symmetry forbids the line. Brackets give the direction of the field that is absorbed. Only the main shares of the kinetic energy are given.", "The values leave out spin–orbit coupling.", "The remaining notes are on the crystal's structure and ground state.", "The magnetic orders were compared without spin–orbit coupling, which is strong on W, and can change which is lowest.", "r²SCAN+U+rVV10 can choose the wrong magnetic order, or give one to a crystal that really has none.", "With a U, an order of the d orbitals can distort a crystal far more than it really does."], "caution": "Some of these results are doubtful; see the notes after them.", "structure": {"cell": {"a": 6.8, "c": 10.164}, "sites": [["Tl", "4d", 0, 0.5, 0.25], ["W", "2a", 0, 0, 0], ["Cl", "4e", 0, 0, 0.239], ["Cl", "8h", 0.2467, 0.2467, 0]], "relaxed_in": "r²SCAN+U+rVV10 (U = 3 eV on W)", "starting_structure": "a calculated one from the Materials Project"}, "values": {"infrared_active_lines": 7, "strongest_line_cm-1": null, "as_calculated_for_the_unstable_structure": {"strongest_line_cm-1": 318, "its_intensity_km_per_mol": 483, "total_intensity_km_per_mol": 1188, "highest_polar_longitudinal_frequency_cm-1": 340, "lines": [{"frequency_cm-1": -28, "symmetry": "A2g", "relative_intensity": null, "raman_active": false, "kinetic_energy": "Cl 100%", "motion": "turns WCl₆ groups"}, {"frequency_cm-1": 28, "symmetry": "Eg", "relative_intensity": null, "raman_active": true, "kinetic_energy": "Tl 57%, Cl 43%"}, {"frequency_cm-1": 30, "symmetry": "B1g", "relative_intensity": null, "raman_active": true, "kinetic_energy": "Tl 100%"}, {"frequency_cm-1": 31, "symmetry": "Eg", "relative_intensity": null, "raman_active": true, "kinetic_energy": "Cl 57%, Tl 43%", "motion": "turns WCl₆ groups"}, {"frequency_cm-1": 34, "symmetry": "Eu (⊥ c)", "relative_intensity": 30, "raman_active": false, "kinetic_energy": "Tl 49%, Cl 27%, W 24%"}, {"frequency_cm-1": 40, "symmetry": "A2u (∥ c)", "relative_intensity": 13, "raman_active": false, "kinetic_energy": "Tl 49%, Cl 27%, W 24%"}, {"frequency_cm-1": 114, "symmetry": "Eu (⊥ c)", "relative_intensity": 4, "raman_active": false, "kinetic_energy": "Cl 97%", "motion": "bends WCl₆ groups"}, {"frequency_cm-1": 124, "symmetry": "B1u", "relative_intensity": null, "raman_active": false, "kinetic_energy": "Cl 100%", "motion": "bends WCl₆ groups"}, {"frequency_cm-1": 146, "symmetry": "Eg", "relative_intensity": null, "raman_active": true, "kinetic_energy": "Cl 100%", "motion": "bends WCl₆ groups"}, {"frequency_cm-1": 149, "symmetry": "Eu (⊥ c)", "relative_intensity": 53, "raman_active": false, "kinetic_energy": "Cl 70%, W 30%", "motion": "bends WCl₆ groups"}, {"frequency_cm-1": 165, "symmetry": "A2u (∥ c)", "relative_intensity": 11, "raman_active": false, "kinetic_energy": "Cl 71%, W 29%", "motion": "bends WCl₆ groups"}, {"frequency_cm-1": 185, "symmetry": "B1g", "relative_intensity": null, "raman_active": true, "kinetic_energy": "Cl 100%", "motion": "bends WCl₆ groups"}, {"frequency_cm-1": 287, "symmetry": "B2g", "relative_intensity": null, "raman_active": true, "kinetic_energy": "Cl 100%", "motion": "stretches W–Cl antisymmetrically"}, {"frequency_cm-1": 288, "symmetry": "A1g", "relative_intensity": null, "raman_active": true, "kinetic_energy": "Cl 100%", "motion": "stretches W–Cl antisymmetrically"}, {"frequency_cm-1": 296, "symmetry": "A2u (∥ c)", "relative_intensity": 35, "raman_active": false, "kinetic_energy": "Cl 75%, W 25%", "motion": "stretches W–Cl antisymmetrically"}, {"frequency_cm-1": 318, "symmetry": "Eu (⊥ c)", "relative_intensity": 100, "raman_active": false, "kinetic_energy": "Cl 80%, W 20%", "motion": "stretches W–Cl antisymmetrically"}, {"frequency_cm-1": 357, "symmetry": "A1g", "relative_intensity": null, "raman_active": true, "kinetic_energy": "Cl 100%", "motion": "stretches W–Cl symmetrically"}]}}, "ground_state": {"method": "r²SCAN+U+rVV10", "program": "dft", "energy_above_hull_meV_per_atom": 0, "magnetic_order": "antiferromagnetic"}, "notes_on_the_results": {"notes": ["Those differ slightly, which adds to the error of any difference between the runs, and can by itself fail a check.", "The field's k-mesh was a little too coarse. So HSE06's response is corrected by half of the change that PBEsol+U shows from that mesh to a converged one, since HSE06's electronic permittivity changed by about that share in our tests. Uncorrected, the mean electronic permittivity is 3.94. In our tests HSE06's electronic permittivity was 5% below the measured one in MnO, and 7 to 25% below PBEsol+U's in four oxides.", "No line or strength counts as a value, since the structure is unstable.", "The Born charges, as means over directions and each element's atoms, are 1.90 for Tl, 3.72 for W and −1.25 for Cl. A line's dipole needn't follow from the mean Born charges, since their principal values run from 2.85 to 4.15 for W and from −1.90 to −0.81 for Cl.", "An imaginary frequency means that in r²SCAN+U+rVV10 the crystal would distort along that vibration. Moving the atoms along the vibration at 28i cm⁻¹ would lower the space group to I4/m.", "The remaining notes are on the crystal's structure and ground state.", "The crystal's relaxation began in space group Fm-3m with 9 atoms in the primitive cell, and didn't keep that symmetry.", "The gap in r²SCAN+U+rVV10 may be too narrow, but a U on Mo or W can also open a gap in a crystal that is really a metal."]}, "run_times": {"this_property": ["r²SCAN+U+rVV10 finite-difference Γ-point phonons with their ground state (18 atoms, 36 k-points, spin-polarised): 7.7 min on 16 vCPUs (AMD EPYC).", "r²SCAN+U+rVV10 single point with Berry-phase polarisation, 17 runs (18 atoms, 75 k-points, spin-polarised): 14 to 80 s each on 16 vCPUs (AMD EPYC), summing to 14 min.", "HSE06 single point (18 atoms, 12 k-points, spin-polarised): 16 min on 16 vCPUs (AMD EPYC).", "HSE06 DFPT permittivity and Born charges with their ground state (18 atoms, 12 k-points, spin-polarised): 45 min on 32 vCPUs (AMD EPYC).", "PBEsol+U single point, 4 runs (18 atoms, spin-polarised): from 9 s (12 k-points, light settings) to 16 s (24 k-points) on 4 vCPUs (AMD EPYC), summing to 49 s.", "PBEsol+U single point (18 atoms, 90 k-points, spin-polarised): 12 s on 16 vCPUs (AMD EPYC).", "PBEsol+U search for the lowest filling of the orbitals, 2 runs (18 atoms, 8 k-points, spin-polarised, light settings): 7 to 64 s each on 4 vCPUs (AMD EPYC).", "PBEsol+U single point with band energies, 3 runs (18 atoms, 90 k-points, spin-polarised): from 21 s (bands at 15 k-points) to 27 s (bands at 73 k-points) on 16 vCPUs (AMD EPYC), summing to 74 s.", "PBEsol+U DFPT permittivity and Born charges with their ground state (18 atoms, 12 k-points, spin-polarised): 56 s on 16 vCPUs (AMD EPYC).", "PBEsol+U DFPT permittivity and Born charges with their ground state (18 atoms, 36 k-points, further k-points of its own for the field's response, spin-polarised): 1.7 min on 16 vCPUs (AMD EPYC).", "Together these used 35 vCPU-hours."]}}